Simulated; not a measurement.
{"formula": "SrMgIn2", "space_group": "Cmcm", "property": "electric field gradients and quadrupole couplings", "method": {"name": "r²SCAN", "program": "dft", "known_error": "In our tests on 74 crystals, 83 quadrupole couplings of various elements lay typically 10% from the measured ones, and within 25% four times in five, though small ones can be far off."}, "notes": ["The gradients are for atoms at rest. Vzz is the tensor's principal value of largest size. A coupling is the size of eQVzz/h, for the isotope's tabulated quadrupole moment Q (Stone, IAEA, INDC(NDS)-0833, 2021).", "Spin–orbit coupling is left out, which can move the gradients at and beside In. In our tests it moved some heavy elements' by next to nothing, and Bi's in Bi₂Se₃ by over half."], "caution": "Some of these results are doubtful; see the notes after them.", "values": {"sites": {"Sr": {"Vzz_1e21_V_per_m2": 2.26, "asymmetry": 0.23, "isotope": "87Sr", "quadrupole_coupling_size_MHz": 16.7, "highest_NQR_line_MHz": 2.77}, "Mg": {"Vzz_1e21_V_per_m2": 0.14, "asymmetry": 0.64, "isotope": "25Mg", "quadrupole_coupling_size_MHz": 0.655, "highest_NQR_line_MHz": 0.184}, "In": {"Vzz_1e21_V_per_m2": 4.99, "asymmetry": 0.89, "Vzz_axis": "along b", "isotope": "115In", "quadrupole_coupling_size_MHz": 93.2, "highest_NQR_line_MHz": 14.5}}}, "structure": {"cell": {"a": 5.063, "b": 11.961, "c": 7.47}, "sites": [["Sr", "4c", 0, 0.0899, 0.25], ["Mg", "4c", 0, 0.7943, 0.25], ["In", "8f", 0, 0.3785, 0.0535]], "relaxed_in": "r²SCAN", "starting_structure": "a calculated one from the Alexandria database"}, "ground_state": {"method": "r²SCAN", "program": "dft", "energy_above_hull_meV_per_atom": 53, "magnetic_order": "none"}, "notes_on_the_results": {"notes": ["By Löwdin's projections, In's p orbital along the axis of Vzz holds 0.76 electrons, and the two across it 0.88 each on average. These counts move charge from anions to cations, so they compare only between sites with like neighbours, and to about 0.03 electron. In our tests an imbalance of under 0.2 electron followed the gradient poorly.", "At Sr and Mg, a coarser mesh of k-points may change the gradient by up to a quarter, or by 0.04 × 10²¹ V/m² where it is small.", "Where the asymmetry is near 1, Vzz's sign and axis say little.", "The remaining notes are on the crystal's structure and ground state.", "Another structure of this formula, one from Alexandria in space group Pnma, lies 27 meV per atom below the crystal."]}, "run_times": {"this_property": ["r²SCAN single point with electric field gradients, 2 runs (8 atoms): 8 s (960 k-points) and 16 s (1,764 k-points) on 16 vCPUs (AMD EPYC).", "r²SCAN single point (8 atoms, 480 k-points): 70 s on 4 vCPUs (Intel Xeon).", "Together these used 11 vCPU-minutes."]}}